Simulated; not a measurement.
{"formula": "LaCuGeN", "space_group": "P4/nmm", "property": "electric field gradients and quadrupole couplings", "method": {"name": "r²SCAN", "program": "dft", "known_error": "In our tests on 74 crystals, 83 quadrupole couplings of various elements lay typically 10% from the measured ones, and within 25% four times in five, though small ones can be far off."}, "notes": ["The gradients are for atoms at rest. Vzz is the tensor's principal value of largest size. A coupling is the size of eQVzz/h, for the isotope's tabulated quadrupole moment Q (Stone, IAEA, INDC(NDS)-0833, 2021)."], "caution": "Some of these results are doubtful; see the notes after them.", "structure": {"origin_choice": 2, "cell": {"a": 3.903, "c": 8.696}, "sites": [["La", "2c", 0.25, 0.25, 0.3469], ["Cu", "2a", 0.75, 0.25, 0], ["Ge", "2c", 0.25, 0.25, 0.8416], ["N", "2c", 0.25, 0.25, 0.6227]], "relaxed_in": "r²SCAN", "starting_structure": "a calculated one from the Alexandria database"}, "values": {"sites": {"La": {"Vzz_1e21_V_per_m2": -5.82, "asymmetry": 0.0, "isotope": "139La", "quadrupole_coupling_size_MHz": 29.0, "highest_NQR_line_MHz": 6.22}, "Cu": {"Vzz_1e21_V_per_m2": -1.37, "asymmetry": 0.0, "Vzz_axis": "along c", "isotope": "63Cu", "quadrupole_coupling_size_MHz": 7.31, "highest_NQR_line_MHz": 3.66}, "Ge": {"Vzz_1e21_V_per_m2": 2.31, "asymmetry": 0.0, "isotope": "73Ge", "quadrupole_coupling_size_MHz": 11.0, "highest_NQR_line_MHz": 1.83}, "N": {"Vzz_1e21_V_per_m2": 2.32, "asymmetry": 0.0, "isotope": "14N", "quadrupole_coupling_size_MHz": 1.14, "highest_NQR_line_MHz": 0.858}}}, "ground_state": {"method": "r²SCAN", "program": "dft", "energy_above_hull_meV_per_atom": 0, "magnetic_order": "none"}, "notes_on_the_results": {"notes": ["By Löwdin's projections, Cu's d orbitals hold 9.70 electrons, and dxy + dx²−y² − (dxz + dyz)/2 − dz² is +0.04, with z along the axis of Vzz. These counts move charge from anions to cations, so they compare only between sites with like neighbours, and to about 0.03 electron. A positive imbalance makes Vzz more positive, but uneven p orbitals, which aren't counted, often outweigh it.", "At La, Ge and N, a coarser mesh of k-points may change the gradient by up to a quarter, or by 0.04 × 10²¹ V/m² where it is small."]}, "run_times": {"this_property": ["r²SCAN single point with electric field gradients (8 atoms, 2,904 k-points): 12 s on 16 vCPUs (AMD EPYC).", "r²SCAN single point with electric field gradients (8 atoms, 1,440 k-points): 28 s on 4 vCPUs (AMD EPYC).", "r²SCAN single point (8 atoms, 648 k-points): 19 s on 4 vCPUs (AMD EPYC).", "Together these used 6.3 vCPU-minutes."]}}